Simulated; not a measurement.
{"formula": "La4Mg3Fe2", "space_group": "P2/m", "property": "altermagnetism and spin splitting", "method": {"name": "r²SCAN", "program": "dft", "known_error": "Its classing of a given order agreed with a second analysis for all 137 antiferromagnets in our tests, so it is as sure as the calculated order and structure."}, "notes": ["The remaining notes are on the crystal's structure and ground state.", "r²SCAN puts the magnetic metals Cr, Fe and Co too low in energy beside many of their compounds, so one that has been made can seem unstable, most of all where that element is among its competing phases.", "r²SCAN can give a metal moments that are too large, or that the real one lacks, and can choose the wrong order."], "values": {"is_altermagnet": false, "largest_spin_moment_within_a_sphere_μB": 2.36}, "structure": {"cell": {"a": 7.837, "b": 3.991, "c": 8.554, "beta": 109.89}, "sites": [["La", "2m", 0.0919, 0, 0.7206], ["La", "2m", 0.3896, 0, 0.1897], ["Mg", "1b", 0, 0.5, 0], ["Mg", "2n", 0.295, 0.5, 0.506], ["Fe", "2n", 0.3609, 0.5, 0.9042]], "relaxed_in": "r²SCAN", "starting_structure": "a calculated one from the Open Quantum Materials Database"}, "ground_state": {"method": "r²SCAN", "program": "dft", "energy_above_hull_meV_per_atom": 123, "magnetic_order": "antiferromagnetic"}, "notes_on_the_results": {"notes": ["In the calculated order, spins are parallel out to 6.40 Å, and opposed in all of the Fe–Fe pairs at 7.29 Å and in none at 7.54 Å. The real crystal's pattern can be another.", "It isn't an altermagnet, since a translation takes one spin's atoms to the other's, which makes the two spins' bands the same at every k-point. None of the orders that were searched is one."]}}